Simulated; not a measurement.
{"formula": "C20H14BN", "space_group": "P2_1", "property": "effective masses", "method": {"name": "r²SCAN+rVV10 without spin–orbit coupling or phonons, as the bare bands' conductivity masses, averaged over each edge's carriers at 300 K", "program": "The DFT code and BoltzTraP2 26.3.1"}, "notes": ["A carrier's mass is the harmonic mean over directions.", "The distance to the next band is the least at one k-point, among the states within 0.1 eV of the edge.", "A density-of-states mass gives the effective density of states at 300 K, and can lie under the conductivity mass where a band isn't parabolic.", "Values are capped at 50 mₑ. A heavier mass is only rough, and the interpolation's noise can make it far too light.", "Coordinates of k are in the reciprocal axes of the conventional cell.", "The remaining notes are on the crystal's structure and ground state.", "In a crystal of molecules, the gap in r²SCAN+rVV10 was typically 35 to 45% narrower than by G₀W₀ in our tests."], "structure": {"cell": {"a": 8.046, "b": 6.235, "c": 13.313, "beta": 94.58}, "sites": [["C", "2a", 0.031, 0.0035, 0.2651], ["C", "2a", 0.0402, 0.1247, 0.6377], ["C", "2a", 0.0653, 0.772, 0.4112], ["C", "2a", 0.0766, 0.3548, 0.7858], ["C", "2a", 0.1005, 0.9626, 0.3618], ["C", "2a", 0.1146, 0.5759, 0.9349], ["C", "2a", 0.1125, 0.1609, 0.7357], ["C", "2a", 0.1657, 0.6122, 0.0324], ["C", "2a", 0.2201, 0.0016, 0.7831], ["C", "2a", 0.2564, 0.4589, 0.0953], ["C", "2a", 0.2887, 0.0245, 0.8788], ["C", "2a", 0.2998, 0.5, 0.1964], ["C", "2a", 0.3025, 0.261, 0.0502], ["C", "2a", 0.3915, 0.3499, 0.2566], ["C", "2a", 0.3915, 0.1117, 0.1103], ["C", "2a", 0.414, 0.5499, 0.628], ["C", "2a", 0.4387, 0.1508, 0.2129], ["C", "2a", 0.4436, 0.3917, 0.3588], ["C", "2a", 0.4602, 0.7467, 0.5852], ["C", "2a", 0.4652, 0.5026, 0.7263], ["H", "2a", 0.0479, 0.7, 0.8923], ["H", "2a", 0.0649, 0.1519, 0.23], ["H", "2a", 0.0685, -0.0253, 0.6015], ["H", "2a", 0.1208, 0.7382, 0.4864], ["H", "2a", 0.1377, 0.7672, 0.0635], ["H", "2a", 0.1848, 0.0801, 0.3982], ["H", "2a", 0.2429, 0.8602, 0.7383], ["H", "2a", 0.2645, 0.651, 0.2296], ["H", "2a", 0.3368, 0.4368, 0.5832], ["H", "2a", 0.3685, 0.8974, 0.9104], ["H", "2a", 0.408, 0.5431, 0.391], ["H", "2a", 0.4287, 0.9603, 0.0782], ["H", "2a", 0.419, 0.7848, 0.5077], ["H", "2a", 0.4312, 0.3513, 0.7595], ["B", "2a", 0.2479, 0.2219, 0.9381], ["N", "2a", 0.1467, 0.3867, 0.8847]], "relaxed_in": "r²SCAN+rVV10", "starting_structure": "a measured one from the Crystallography Open Database"}, "values": {"electron_mass_mₑ": 9.5, "electron_masses_by_direction_mₑ": {"along b": 6.6, "at 2° from a": 6.7, "at 2° from the normal to the ab plane": "over 50"}, "electron_density_of_states_mass_mₑ": 5.6, "effective_density_of_conduction_states_at_300_K_per_cm3": 3.4e+20, "conduction_bottom_at": "zone-boundary point k = (0, 0, 0.5)", "distance_to_the_next_conduction_band_eV": 0.07, "hole_mass_mₑ": 7.7, "hole_masses_by_direction_mₑ": {"along b": 5.7, "at 15° from the normal to the bc plane": 6.8, "at 15° from c": 14}, "hole_density_of_states_mass_mₑ": 4.5, "effective_density_of_valence_states_at_300_K_per_cm3": 2.4e+20, "valence_top_at": "zone-boundary point k = (0.5, 0, −0.5)", "distance_to_the_next_valence_band_eV": 0.04}, "ground_state": {"method": "r²SCAN+rVV10", "program": "dft", "energy_above_hull_meV_per_atom": 192, "magnetic_order": "none"}, "notes_on_the_results": {"notes": ["Electrons, whose edge lies at the zone-boundary point k = (0, 0, 0.5): 6.63 mₑ along b, 6.67 at 2° from a and 71 at 2° from the normal to the ab plane, with a harmonic mean of 9.53. Their density-of-states mass, with all bands and valleys, is 5.64 mₑ. At the edge's own wavevector, the next band lies 0.26 eV higher. Among the states within 0.1 eV of the edge, that vertical distance falls to about 0.07 eV.", "The remaining notes are on the crystal's structure and ground state.", "Its volume ends 5% smaller than in the measured structure from which it began. The calculation leaves out thermal and zero-point expansion."], "on_the_method": {"known_error": "We have no test on crystals of molecules or on bands as narrow as its electrons' and holes', whose masses depend strongly on the functional, and whose real carriers often hop as small polarons."}}, "run_times": {"this_property": ["r²SCAN+rVV10 single point with band energies, 4 runs (72 atoms, 18 k-points): from 21 s (bands at 28 k-points) to 96 s (bands at 320 k-points) on 16 vCPUs (AMD EPYC), summing to 4.8 min.", "BoltzTraP2, band interpolation and Boltzmann transport (72 atoms, 4 bands, 139 irreducible k-points): 2 s on 4 vCPUs (AMD EPYC).", "Together these used 77 vCPU-minutes."]}}